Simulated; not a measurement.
{"material": "amorphous Zn₅₀In₃₁W₁₉ oxide", "nominal_atomic_percent": {"In": 12.23, "O": 60.55, "W": 7.5, "Zn": 19.72}, "how_its_cells_were_made": "The learned potential PET-MAD-S 1.6 cooled 6 melts of about 98 atoms (starting temperature 2800 to 3300 K) at 62 to 74 K/ps, with its pressure corrected to DFT's, to 45% of their starting temperature, and then to 300 K in a few ps. VASP, in r²SCAN+rVV10 without spin, then relaxed each glass's atoms and volume at 0 K. Springs kept the hot anions from pairing. So fast a quench leaves more disorder than a real glass has, and the composition may really crystallise or unmix.", "cell": "Number 6 of 6. One cell's values scatter about the glass's.", "atoms_in_the_cell": {"In": 12, "O": 58, "W": 7, "Zn": 19}, "structure": {"method": "A learned potential's quench, last relaxed in r²SCAN+rVV10 by our DFT code.", "cubic_cell_side_angstrom": 10.876, "positions_angstrom": {"In": [[6.26, 7.45, 0.43], [6.44, 3.29, 5.2], [5.59, 2.17, 2.14], [4.08, 9.49, 9.04], [7.4, 10.17, 9.27], [8.38, 0.65, 4.57], [8.26, 2.9, 7.89], [3.35, 2.03, 6.81], [3.79, 5.79, 5.4], [10.49, 0.19, 2.27], [5.32, 4.5, 9.02], [10.78, 4.79, 9.77]], "O": [[9.13, 7.29, 1.78], [10.29, 6.79, 9.96], [6.86, 10.27, 5.42], [9.46, 3.32, 10.77], [6.13, 1.13, 0.33], [5.69, 0.13, 8.4], [9.74, 1.82, 3.43], [1.06, 6.79, 1.26], [3.86, 2.86, 9.0], [7.43, 4.7, 6.85], [7.82, 1.95, 6.17], [3.39, 1.94, 4.47], [5.3, 2.45, 6.72], [9.28, 9.95, 3.49], [3.68, 9.26, 4.23], [8.35, 1.17, 9.27], [2.39, 7.12, 6.22], [4.27, 7.2, 1.36], [4.48, 5.64, 7.44], [1.4, 3.92, 3.05], [9.81, 6.41, 6.59], [6.38, 8.79, 2.2], [6.39, 6.34, 9.57], [4.05, 3.39, 1.58], [0.76, 1.3, 1.0], [0.6, 9.04, 6.55], [6.62, 1.75, 3.8], [7.31, 3.25, 1.39], [10.13, 3.73, 8.1], [3.28, 0.19, 10.03], [1.54, 10.87, 3.42], [4.69, 8.62, 7.22], [10.06, 0.6, 6.25], [10.12, 4.71, 2.28], [7.91, 4.68, 4.38], [3.86, 5.28, 10.4], [0.4, 10.8, 8.85], [2.44, 4.15, 5.98], [6.6, 5.8, 1.74], [5.27, 7.15, 4.63], [4.29, 0.32, 2.46], [8.43, 8.81, 10.59], [1.3, 5.17, 8.14], [7.2, 7.37, 6.81], [8.71, 0.82, 0.98], [2.75, 7.9, 9.39], [8.86, 9.48, 7.89], [5.75, 9.24, 10.36], [3.15, 0.04, 5.98], [2.66, 6.06, 3.41], [0.12, 6.67, 4.02], [1.27, 4.16, 0.22], [1.33, 2.15, 7.31], [0.11, 9.38, 0.74], [4.94, 4.44, 4.18], [8.06, 7.13, 4.39], [6.92, 3.24, 9.49], [10.62, 3.98, 5.51]], "W": [[0.99, 5.77, 2.78], [0.85, 3.83, 6.87], [8.07, 2.18, 0.05], [9.9, 8.01, 0.36], [8.19, 6.15, 5.94], [10.42, 10.22, 7.41], [3.18, 0.17, 3.96]], "Zn": [[8.3, 4.95, 1.87], [3.24, 3.56, 3.41], [2.94, 3.54, 10.56], [6.18, 0.69, 6.62], [4.87, 1.39, 9.7], [0.35, 3.05, 1.54], [4.69, 5.21, 1.33], [8.08, 8.58, 3.1], [2.77, 6.48, 8.13], [0.52, 7.24, 5.83], [2.77, 6.93, 0.15], [5.65, 10.29, 1.21], [4.56, 8.06, 3.02], [6.0, 8.66, 5.64], [9.6, 3.6, 3.93], [5.67, 7.14, 8.02], [1.46, 0.38, 10.42], [6.38, 5.9, 3.65], [3.01, 8.95, 6.16]]}}, "density": {"method": "The volume that VASP's r²SCAN+rVV10 gave after the learned potential's quench.", "known_error": "It was 4% from the measured density (root mean square) in 45 oxide glasses and dense films.", "g_per_cm3": 6.24}, "thermal_conductivity": {"method": "Calculated by the harmonic theory of Allen and Feldman, in r²SCAN+rVV10 without spin, by our plane-wave PAW DFT code. That relaxed the cell's atoms again at its volume, to 0.003 eV/Å, and found its force constants by perturbation theory, at 500 eV and Γ. They were interpolated to 4×4×4 wavevectors, with the long-ranged forces of the Born charges. A mode's diffusivity sums its couplings to the others by the heat flux, and we gave that sum's delta function a Gaussian's standard deviation of 0.97 meV, which is four spacings of the lower half of the modes. The modes have Bose–Einstein statistics, and the structure is frozen at every temperature. Anharmonicity, the long free paths of sound waves, any electrons' heat and a film's interfaces are left out.", "known_error": "It usually reads low, and it failed its check on films. For about 55 bulk oxide glasses at room temperature, it gave a median 0.8 of the measured value, and 0.65 to 1.1 for eight in ten. About a quarter of those were measured as diffusivities, which we multiplied by our own heat capacities. For 19 oxide and nitride films the median was 0.8 too, but that range was 0.5 to 1.6, and it predicted the changes between one laboratory's films no better than assuming none. In–Zn and In–Ga–Zn oxides read 0.45 to 0.75, and no oxide of Hf or Zr could be checked. Other temperatures are nearly unchecked, and the cold values can be much lower still, as Si₃N₄'s was at 100 K.", "at_300_k_w_per_m_k": 0.616, "along_x_y_and_z_at_300_k_w_per_m_k": [0.583, 0.675, 0.591], "by_temperature_w_per_m_k": {"100 K": 0.384, "150 K": 0.48, "200 K": 0.543, "250 K": 0.586, "300 K": 0.616, "400 K": 0.654, "500 K": 0.675, "600 K": 0.688}}, "dielectric_response": {"method": "Perturbation theory in r²SCAN+rVV10 by our DFT code, on a shifted 2×2×2 mesh, with the ions' part from the harmonic modes at Γ. One soft mode can dominate that part in a cell.", "known_error": "These weren't themselves checked against measurements. In 356 oxide cells both constants were a median 2% above those of a method in VASP, whose static constant erred by about 25% against measured oxides. That one was 1.6 to 1.8 times too high for five of nine films with much La or Zr, and only 0.4 to 0.6 of the four highest measured constants, those of Nb₂O₅, SrTa₂O₆, LaLuO₃ and a bismuth borate.", "electronic_dielectric_constant": 4.07, "static_dielectric_constant": 14.3, "mean_born_charges_e": {"In": 3.33, "O": -2.02, "W": 5.09, "Zn": 2.18}}, "run_times": ["r²SCAN+rVV10 relaxation, perturbation theory with a field and Allen–Feldman sums in our DFT code (96 atoms): 584 s on 16 vCPUs (AMD EPYC)."]}